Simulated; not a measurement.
{"formula": "SrSiP2", "space_group": "I-42d", "property": "orbital make-up of the electronic states", "method": {"name": "r²SCAN, with Löwdin's projections of the states", "program": "our DFT code", "known_error": "In our tests on 61 crystals, our DFT code and VASP agreed within 0.05 eV on a centre and 1 point on a share nine times in ten, but another choice of orbitals often changes a share by 10 to 60% of itself, and typically moves a centre by 0.1 eV, or by 0.3 for an early metal's d and 0.7 for a metal's p."}, "notes": ["Our DFT code projects the states on free atoms' orbitals, made orthogonal by Löwdin's method, and our own script averages over energy, so counts and shares are approximate.", "A shell's centre is the mean energy of the middle 80% of its filled states, over all its element's atoms, and its marks are the means around their 10% and 90% points. Its count includes its share of the bonds, so a formally empty shell has one too.", "Energies are from the valence-band top, and states are counted down to −17 eV. A shell may have gaps between its marks, so its centre is a mean and needn't be a level. Weight in a distant band can pull a mark far out, and the centre too.", "The shares of the highest filled and the lowest empty state are means over any states that are degenerate with them. Those within 0.3 eV can differ, since a flatter band nearby can outweigh that state.", "The rest of the states lies in shells that aren't named, such as most elements' outer s, or in no orbital, as between the atoms. Most metals' empty p shells aren't projected on, so their neighbours' counts and shares take in part of that weight.", "The empty d shell of Sr is projected on for the shares, and not for the counts.", "The d shell of Sr is wide enough to take in part of the neighbours' states, so its weight in the filled states can be too high.", "The remaining notes are on the crystal's structure and ground state.", "The gap in r²SCAN is typically 20 to 30% too narrow, by our tests."], "values": {"filled_shells": {"Si 3p": {"electrons_per_atom": 2.5, "centre_eV": null, "lower_mark_eV": null, "upper_mark_eV": -2.1}, "P 3p": {"electrons_per_atom": 4.2, "centre_eV": -2.69, "lower_mark_eV": -6.2, "upper_mark_eV": -1.0}}, "shares_within_0.3_eV_of_the_valence_band_top_percent": {"P 3p": 90, "Sr 4d": 3, "Si 3p": 1, "the rest": 6}, "shares_within_0.3_eV_of_the_conduction_band_bottom_percent": {"Sr 4d": 40, "P 3p": 16, "Si 3p": 13, "the rest": 31}, "shares_of_the_highest_filled_state_percent": {"P 3p": 93, "Sr 4d": 3, "Si 3p": 1, "the rest": 4}, "shares_of_the_lowest_empty_state_percent": {"Sr 4d": 32, "Si 3p": 28, "P 3p": 22, "the rest": 18}}, "structure": {"cell": {"a": 6.85, "c": 7.84}, "sites": [["Sr", "4a", 0, 0, 0], ["Si", "4b", 0, 0, 0.5], ["P", "8d", 0.3424, 0.25, 0.125]], "relaxed_in": "r²SCAN", "starting_structure": "a calculated one from the Alexandria database"}, "ground_state": {"method": "r²SCAN", "program": "our DFT code", "energy_above_hull_meV_per_atom": 15, "magnetic_order": "none"}, "notes_on_the_results": {"notes": ["Part of Si 3p lies far down, among the s bands, which pull its lower mark down to −10.9 eV, and can pull its centre too, which comes out at −5.73 eV, so neither is given as a value.", "The remaining notes are on the crystal's structure and ground state.", "The crystal lies 15 meV per atom above another structure of this formula, one from Alexandria in space group C2/c."]}, "run_times": {"this_property": ["Our DFT code, r²SCAN single point with density of states, 2 runs (8 atoms, 5×5×5 k-mesh, 12×12×12 k-mesh for the density of states): 13 to 17 s each on 16 vCPUs (AMD EPYC).", "Of these, the runs added for the analysis of the shells (methods run: r²SCAN) used 4.5 vCPU-minutes.", "Of these, the runs added for the analysis of the band edges (methods run: r²SCAN) used 3.5 vCPU-minutes.", "A calculation may also rest on runs that weren't added for it."]}}